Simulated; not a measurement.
{"material": "amorphous Sr₀.₈La₀.₂O₀.₈N₀.₂ on monolayer MoS₂", "family": "amorphous insulators on monolayer channels", "design": {"channel": "MoS2", "host": "Sr", "guest": "La", "share": 0.2, "nitrogen": 0.2}, "what": "one periodic stack of amorphous Sr₀.₈La₀.₂O₀.₈N₀.₂ and monolayer MoS₂, with two interfaces", "formula": "La11Mo12Sr44H8N11O48S24", "method": "A stack is periodic, with one perfect trigonal prismatic sheet of 12 formula units between the two faces of a film of the insulator. The film was melted and quenched alone by the learned potential PET-MAD, with every mass set to 25 u, and four hydrogens on each face, which extra anions balance (two H₂O in an oxide). Restraints kept it within 21 Å, the anions apart, and each hydrogen on an anion near its face. That potential, with D3's dispersion, laid the sheet on the film and set the stack's height. Then r²SCAN+rVV10 relaxed its atoms for up to about eight steps at Γ, and r²SCAN at one other k-point lined up the sheet and the film's middle by the potentials at their atoms. The insulator's edges are medians over 6 cells of the glass alone, which PET-MAD quenched and r²SCAN relaxed. They are from PBE0 with 1/ε∞ of exact exchange, in one snapshot of PET-MAD's zero-point and 300 K vibrations. The sheet is cut from the 2H crystal, as r²SCAN+rVV10 relaxes that. Its edges are the free sheet's in HSE06, each moved as spin–orbit coupling moves r²SCAN's. The code is our DFT code, but for the crystal, the spin–orbit shifts and the glass's ε∞, which are VASP's.", "check_against_measurements": {"summary": "This method failed its check, against 20 barriers for holes by photoemission on MoS₂ and WS₂ of one or more layers. A change of insulator was 1.31 eV off (root mean square), where 0.5 was allowed and predicting no change gives 1.28. The values were 1.0 eV off, and the worst, one each of TiO₂ and ZnO, 2.5 eV. Three changes of channel on silica were 0.95 eV off, against 0.57. Six conduction edges by internal photoemission were from 0.4 eV too low to 1.4 eV too high. These figures are from before hydrogen was tethered to the anions in the melt. The channel's gap, which the barrier for electrons subtracts, is unchecked, as are the density, the permittivity and the bonds.", "properties": {}}, "caveats": ["The barriers rest on the dipoles of the film's faces, which the potential and the assumed amount of hydrogen set, and the standard errors leave that out. The potential feels no long-range field, and nothing keeps a film unpolarised. So a stack's barriers are for the film's middle, between faces whose own can differ by 2 eV. An insulator that is grown on a sheet may meet it quite differently, and its screening of the sheet's gap isn't included.", "A stack has a gap if r²SCAN gives it over 0.3 eV at its one k-point. The others are averaged in, and the mean is unsound if they are the majority.", "By our own rule, a cell is partly crystallised if its cations' strongest Bragg peak is over half a perfect crystal's. Glassy ones have 0.15 to 0.4 of it, and some lie between.", "The hybrid's gaps of these glasses can miss those of real films by about 2 eV either way. Silica's is 9.9 eV against a measured 8.9 (Afanas'ev and Stesmans, 2000).", "The quick quench leaves defects in some films, such as molecules of water, or silicon with under four anions."], "caution": "Some of these results are doubtful; see the notes after them.", "this_stack": {"electron_barrier_ev": null, "hole_barrier_ev": null, "r2scan_gap_at_one_k_point_ev": 0.024}, "mean_of_all_stacks": {"electron_barrier_ev": null, "hole_barrier_ev": null, "percent_with_a_gap": 0.0}, "partly_crystallised": false, "strongest_bragg_peak_of_the_cations": 0.465, "closest_pair_across_without_hydrogen": {"atoms": "S–O", "angstrom": 2.98}, "hydrogens_on_no_anion": 0, "oxygens_with_two_or_more_hydrogens": 0, "quench_ps": 15.0, "structure_from_learned_potential": {"lattice_angstrom": [[11.0, 0.0, 0.0], [-5.5, 9.526, 0.0], [0.0, 0.0, 28.131]], "sites_fractional": [["Mo", 0.1521, 0.6558, 0.0424], ["S", 0.8229, 0.3259, 0.9871], ["S", 0.8213, 0.3243, 0.0975], ["Mo", 0.3231, 0.9921, 0.0419], ["S", 0.9884, 0.6572, 0.9865], ["S", 0.9887, 0.6587, 0.098], ["Mo", 0.156, 0.1572, 0.0431], ["S", 0.8213, 0.8219, 0.9868], ["S", 0.8239, 0.8255, 0.0977], ["Mo", 0.321, 0.4895, 0.0448], ["S", 0.9904, 0.1585, 0.9873], ["S", 0.9878, 0.1566, 0.0976], ["Mo", 0.4889, 0.8225, 0.0423], ["S", 0.1561, 0.4914, 0.9883], ["S", 0.1526, 0.491, 0.0983], ["Mo", 0.4901, 0.3235, 0.0442], ["S", 0.1557, 0.991, 0.9867], ["S", 0.1551, 0.9889, 0.0966], ["Mo", 0.6551, 0.6569, 0.0434], ["S", 0.3254, 0.3245, 0.9897], ["S", 0.3221, 0.3222, 0.0996], ["Mo", 0.8233, 0.9898, 0.0418], ["S", 0.4853, 0.6523, 0.989], ["S", 0.489, 0.6588, 0.0993], ["Mo", 0.6563, 0.1582, 0.0417], ["S", 0.3225, 0.8238, 0.9876], ["S", 0.3193, 0.8224, 0.0959], ["Mo", 0.8237, 0.4922, 0.0428], ["S", 0.4895, 0.1596, 0.9866], ["S", 0.4907, 0.156, 0.0976], ["Mo", 0.9882, 0.8222, 0.0419], ["S", 0.6538, 0.4898, 0.9885], ["S", 0.6571, 0.4911, 0.0987], ["Mo", 0.9883, 0.3248, 0.0426], ["S", 0.656, 0.9897, 0.9862], ["S", 0.6579, 0.9917, 0.0961], ["Sr", 0.7175, 0.7346, 0.5147], ["O", 0.442, 0.9346, 0.3526], ["O", 0.905, 0.1736, 0.2801], ["La", 0.7605, 0.1683, 0.6466], ["Sr", 0.3172, 0.3592, 0.364], ["O", 0.5491, 0.4226, 0.4056], ["O", 0.6046, 0.7411, 0.8974], ["O", 0.5908, 0.0704, 0.5844], ["N", 0.1406, 0.8246, 0.2778], ["O", 0.9036, 0.7612, 0.4455], ["O", 0.6104, 0.4658, 0.5297], ["Sr", 0.1459, 0.9064, 0.5992], ["O", 0.8892, 0.8856, 0.2345], ["Sr", 0.8169, 0.2225, 0.532], ["Sr", 0.2999, 0.0384, 0.7089], ["O", 0.2488, 0.7654, 0.8761], ["Sr", 0.4522, 0.5346, 0.6395], ["La", 0.4442, 0.8619, 0.6292], ["Sr", 0.6493, 0.7298, 0.2818], ["Sr", 0.111, 0.5351, 0.622], ["N", 0.4079, 0.6121, 0.8035], ["Sr", 0.8022, 0.5332, 0.5831], ["O", 0.1818, 0.0161, 0.3774], ["Sr", 0.3257, 0.5997, 0.5276], ["Sr", 0.0482, 0.7488, 0.3656], ["Sr", 0.4864, 0.4926, 0.8881], ["Sr", 0.3865, 0.7122, 0.402], ["La", 0.0009, 0.0554, 0.316], ["O", 0.2077, 0.7838, 0.6685], ["N", 0.6041, 0.1581, 0.4799], ["Sr", 0.3398, 0.4252, 0.2435], ["Sr", 0.8176, 0.8063, 0.8617], ["Sr", 0.9605, 0.0136, 0.7615], ["O", 0.5495, 0.0749, 0.8435], ["O", 0.8481, 0.1131, 0.711], ["Sr", 0.0838, 0.7434, 0.4996], ["N", 0.8288, 0.3317, 0.3829], ["Sr", 0.6334, 0.7075, 0.7494], ["O", 0.6022, 0.5265, 0.2228], ["O", 0.7969, 0.5741, 0.8738], ["Sr", 0.0556, 0.3949, 0.4364], ["Sr", 0.628, 0.3641, 0.6998], ["O", 0.5588, 0.2037, 0.2949], ["La", 0.6553, 0.0533, 0.2947], ["O", 0.9151, 0.3337, 0.8718], ["Sr", 0.0476, 0.0259, 0.4427], ["La", 0.9621, 0.7144, 0.7051], ["O", 0.8618, 0.427, 0.2603], ["O", 0.9339, 0.4817, 0.5176], ["O", 0.9154, 0.7785, 0.5707], ["N", 0.4552, 0.3002, 0.8304], ["O", 0.2699, 0.9307, 0.7834], ["O", 0.8525, 0.4089, 0.6463], ["La", 0.3229, 0.0449, 0.3021], ["O", 0.5522, 0.7527, 0.5767], ["O", 0.9414, 0.1625, 0.4778], ["Sr", 0.2865, 0.6876, 0.7356], ["La", 0.5109, 0.831, 0.8541], ["O", 0.5265, 0.8442, 0.2554], ["Sr", 0.4785, 0.9298, 0.1869], ["N", 0.3783, 0.3105, 0.6992], ["Sr", 0.3013, 0.7137, 0.2929], ["O", 0.3785, 0.0624, 0.2124], ["La", 0.6845, 0.3203, 0.8382], ["O", 0.9022, 0.1136, 0.6014], ["La", 0.3278, 0.3724, 0.7739], ["Sr", 0.7372, 0.4122, 0.4544], ["Sr", 0.0496, 0.7505, 0.825], ["O", 0.1506, 0.5895, 0.3644], ["N", 0.1803, 0.5215, 0.2219], ["O", 0.0912, 0.2646, 0.7939], ["O", 0.7542, 0.9245, 0.3471], ["O", 0.0668, 0.9874, 0.851], ["Sr", 0.919, 0.2839, 0.2065], ["N", 0.2413, 0.0876, 0.5118], ["Sr", 0.0963, 0.1913, 0.5448], ["O", 0.2949, 0.802, 0.4593], ["Sr", 0.3828, 0.0337, 0.4251], ["Sr", 0.5046, 0.9122, 0.5109], ["O", 0.2991, 0.4816, 0.4494], ["O", 0.5309, 0.0732, 0.6839], ["Sr", 0.1591, 0.5201, 0.8453], ["O", 0.6832, 0.1256, 0.211], ["Sr", 0.1318, 0.2384, 0.661], ["O", 0.063, 0.5902, 0.7755], ["La", 0.9866, 0.3856, 0.3239], ["O", 0.2601, 0.7633, 0.5693], ["Sr", 0.808, 0.8665, 0.6316], ["O", 0.5175, 0.765, 0.6878], ["N", 0.22, 0.1898, 0.2773], ["O", 0.7191, 0.911, 0.8051], ["Sr", 0.483, 0.1967, 0.5488], ["O", 0.8138, 0.6646, 0.3266], ["O", 0.7264, 0.6161, 0.6713], ["O", 0.7278, 0.2977, 0.7633], ["Sr", 0.1503, 0.0073, 0.207], ["O", 0.2311, 0.3831, 0.8939], ["O", 0.4203, 0.5631, 0.3167], ["Sr", 0.6847, 0.4088, 0.3365], ["O", 0.0605, 0.2341, 0.3735], ["La", 0.3228, 0.0608, 0.8498], ["O", 0.8724, 0.7544, 0.7732], ["Sr", 0.5937, 0.2799, 0.2149], ["Sr", 0.9701, 0.3594, 0.7447], ["O", 0.1775, 0.4621, 0.6944], ["N", 0.0388, 0.9411, 0.6795], ["Sr", 0.0198, 0.1724, 0.8721], ["O", 0.6107, 0.8163, 0.4562], ["N", 0.2354, 0.4143, 0.586], ["Sr", 0.7474, 0.0766, 0.415], ["Sr", 0.6278, 0.0446, 0.7587], ["Sr", 0.4116, 0.3649, 0.4764], ["Sr", 0.7029, 0.7084, 0.3949], ["Sr", 0.9056, 0.6602, 0.2487], ["H", 0.8424, 0.9185, 0.2135], ["H", 0.1126, 0.5597, 0.2242], ["H", 0.6175, 0.5572, 0.1902], ["H", 0.2212, 0.5542, 0.1886], ["H", 0.2395, 0.7631, 0.9103], ["H", 0.2182, 0.395, 0.9272], ["H", 0.9038, 0.3457, 0.9052], ["H", 0.8187, 0.569, 0.9067]]}, "structure_after_r2scan": {"lattice_angstrom": [[11.0, 0.0, 0.0], [-5.5, 9.526, 0.0], [0.0, 0.0, 28.131]], "sites_fractional": [["Mo", 0.1055, 0.5737, 0.0454], ["S", 0.7842, 0.2569, 0.9879], ["S", 0.7815, 0.2557, 0.099], ["Mo", 0.2922, 0.9346, 0.0437], ["S", 0.9482, 0.5883, 0.9885], ["S", 0.9446, 0.5859, 0.101], ["Mo", 0.1152, 0.0866, 0.0446], ["S", 0.7831, 0.7535, 0.9873], ["S", 0.782, 0.7543, 0.1013], ["Mo", 0.2779, 0.419, 0.0455], ["S", 0.9496, 0.089, 0.9888], ["S", 0.9482, 0.0878, 0.0997], ["Mo", 0.449, 0.7552, 0.0443], ["S", 0.1163, 0.4202, 0.9885], ["S", 0.1151, 0.4176, 0.1024], ["Mo", 0.4517, 0.2527, 0.0437], ["S", 0.1139, 0.9185, 0.9895], ["S", 0.1151, 0.917, 0.0985], ["Mo", 0.6217, 0.592, 0.0444], ["S", 0.2821, 0.2533, 0.9897], ["S", 0.2834, 0.2532, 0.1003], ["Mo", 0.7834, 0.9151, 0.0436], ["S", 0.4479, 0.5865, 0.9907], ["S", 0.4496, 0.588, 0.0998], ["Mo", 0.6149, 0.0922, 0.0429], ["S", 0.2762, 0.7522, 0.9915], ["S", 0.2772, 0.7542, 0.0981], ["Mo", 0.7829, 0.4232, 0.0438], ["S", 0.4522, 0.0921, 0.9858], ["S", 0.4553, 0.0948, 0.0994], ["Mo", 0.9414, 0.7499, 0.0446], ["S", 0.6162, 0.4226, 0.9879], ["S", 0.6162, 0.4218, 0.0998], ["Mo", 0.9538, 0.2613, 0.0444], ["S", 0.616, 0.9217, 0.9888], ["S", 0.6192, 0.9243, 0.0976], ["Sr", 0.7341, 0.7632, 0.5158], ["O", 0.4249, 0.9386, 0.3477], ["O", 0.8932, 0.1855, 0.2802], ["La", 0.7811, 0.1924, 0.6462], ["Sr", 0.3111, 0.3751, 0.3656], ["O", 0.5561, 0.4509, 0.4058], ["O", 0.6298, 0.7639, 0.9013], ["O", 0.61, 0.1009, 0.5803], ["N", 0.1343, 0.8349, 0.2751], ["O", 0.9125, 0.7765, 0.4441], ["O", 0.6348, 0.4904, 0.5279], ["Sr", 0.1651, 0.9254, 0.603], ["O", 0.8843, 0.8995, 0.232], ["Sr", 0.8408, 0.2538, 0.5324], ["Sr", 0.324, 0.064, 0.7088], ["O", 0.2774, 0.7933, 0.8771], ["Sr", 0.4589, 0.5537, 0.641], ["La", 0.4659, 0.8876, 0.6275], ["Sr", 0.645, 0.7444, 0.2809], ["Sr", 0.1315, 0.5621, 0.6239], ["N", 0.438, 0.6398, 0.8037], ["Sr", 0.818, 0.5627, 0.586], ["O", 0.183, 0.0354, 0.3723], ["Sr", 0.3276, 0.6218, 0.5263], ["Sr", 0.0492, 0.7671, 0.365], ["Sr", 0.5228, 0.5165, 0.8869], ["Sr", 0.3909, 0.7325, 0.4008], ["La", 0.9926, 0.0673, 0.314], ["O", 0.2289, 0.8061, 0.6684], ["N", 0.632, 0.1867, 0.4737], ["Sr", 0.3363, 0.4442, 0.2418], ["Sr", 0.8418, 0.83, 0.8622], ["Sr", 0.9877, 0.0388, 0.7643], ["O", 0.5752, 0.0949, 0.8415], ["O", 0.8791, 0.1393, 0.7099], ["Sr", 0.101, 0.7718, 0.4993], ["N", 0.814, 0.3369, 0.3841], ["Sr", 0.6589, 0.7341, 0.7495], ["O", 0.6019, 0.5409, 0.2237], ["O", 0.8117, 0.5922, 0.8748], ["Sr", 0.0607, 0.4184, 0.4373], ["Sr", 0.6503, 0.3874, 0.7005], ["O", 0.5439, 0.2168, 0.295], ["La", 0.64, 0.0599, 0.2944], ["O", 0.9431, 0.3575, 0.875], ["Sr", 0.0609, 0.0493, 0.4404], ["La", 0.9859, 0.7402, 0.7066], ["O", 0.8525, 0.4378, 0.2599], ["O", 0.9589, 0.5088, 0.5119], ["O", 0.9377, 0.8071, 0.57], ["N", 0.4842, 0.3199, 0.8289], ["O", 0.2848, 0.9479, 0.7821], ["O", 0.8756, 0.4326, 0.6444], ["La", 0.3096, 0.0552, 0.2966], ["O", 0.5572, 0.7723, 0.5728], ["O", 0.9577, 0.1832, 0.4793], ["Sr", 0.3122, 0.7172, 0.7369], ["La", 0.5371, 0.8535, 0.8555], ["O", 0.5138, 0.8507, 0.2535], ["Sr", 0.4597, 0.9367, 0.1857], ["N", 0.3986, 0.3347, 0.6994], ["Sr", 0.2936, 0.7212, 0.2932], ["O", 0.3652, 0.0801, 0.208], ["La", 0.7126, 0.3404, 0.8378], ["O", 0.9184, 0.1334, 0.6006], ["La", 0.3537, 0.397, 0.7745], ["Sr", 0.758, 0.456, 0.455], ["Sr", 0.0722, 0.7711, 0.8265], ["O", 0.1422, 0.5981, 0.3652], ["N", 0.1632, 0.5259, 0.2239], ["O", 0.1169, 0.2934, 0.7969], ["O", 0.7459, 0.9349, 0.345], ["O", 0.0905, 0.0111, 0.8519], ["Sr", 0.9061, 0.2883, 0.2059], ["N", 0.2674, 0.1276, 0.5009], ["Sr", 0.1135, 0.2059, 0.5451], ["O", 0.3143, 0.8337, 0.4585], ["Sr", 0.3951, 0.0607, 0.42], ["Sr", 0.5227, 0.9358, 0.5088], ["O", 0.3039, 0.5052, 0.4464], ["O", 0.5536, 0.0961, 0.6832], ["Sr", 0.1874, 0.5426, 0.8472], ["O", 0.6669, 0.1319, 0.2106], ["Sr", 0.1454, 0.2584, 0.6623], ["O", 0.0922, 0.6116, 0.7787], ["La", 0.973, 0.3937, 0.3247], ["O", 0.2753, 0.7896, 0.5685], ["Sr", 0.8291, 0.8926, 0.6346], ["O", 0.5471, 0.7955, 0.6859], ["N", 0.2086, 0.2054, 0.2723], ["O", 0.7443, 0.9344, 0.8059], ["Sr", 0.5028, 0.2235, 0.5436], ["O", 0.8156, 0.6813, 0.3256], ["O", 0.7527, 0.6401, 0.6696], ["O", 0.7559, 0.3209, 0.762], ["Sr", 0.1403, 0.0379, 0.2], ["O", 0.2706, 0.4129, 0.8958], ["O", 0.4155, 0.574, 0.3156], ["Sr", 0.6755, 0.4258, 0.3354], ["O", 0.0469, 0.2403, 0.3742], ["La", 0.3496, 0.0812, 0.8481], ["O", 0.8951, 0.777, 0.7752], ["Sr", 0.5874, 0.2935, 0.2145], ["Sr", 0.9984, 0.3841, 0.7457], ["O", 0.2074, 0.4922, 0.6939], ["N", 0.0601, 0.9641, 0.6807], ["Sr", 0.0558, 0.2005, 0.8762], ["O", 0.6247, 0.838, 0.455], ["N", 0.2469, 0.4333, 0.5848], ["Sr", 0.7705, 0.0941, 0.4153], ["Sr", 0.6568, 0.0674, 0.7575], ["Sr", 0.4244, 0.3997, 0.4777], ["Sr", 0.7061, 0.7256, 0.3949], ["Sr", 0.8995, 0.6743, 0.2466], ["H", 0.8344, 0.9276, 0.2105], ["H", 0.0895, 0.5561, 0.2276], ["H", 0.6177, 0.5731, 0.1911], ["H", 0.2025, 0.5622, 0.1906], ["H", 0.272, 0.792, 0.9115], ["H", 0.2595, 0.4261, 0.929], ["H", 0.924, 0.3638, 0.9082], ["H", 0.8384, 0.5839, 0.9069]]}, "definitions": "The barrier for holes is the channel's valence edge less the insulator's, and that for electrons is the insulator's conduction edge less the channel's. By our own rule, the glass's valence edge passes over one filled level for every 20 anions, which in oxides usually puts it 0.2 to 0.7 eV under the highest, and with nitrogen can put it further. Its conduction edge passes over up to as many empty levels that are spread over fewer than ten atoms.", "notes_on_the_results": {"caveats": ["Half or more of this design's stacks partly crystallised, so its mean barriers aren't those of a wholly amorphous insulator."], "why_null": "Most of this design's stacks have no gap, so charge can cross their interfaces and pin the line-up. The mean barriers are left null, as are those of each stack with no gap."}, "run_times": ["r²SCAN and HSE06 on the channel in our DFT code, 2 runs (3 to 12 atoms): 8 to 30 s each on 16 vCPUs (AMD EPYC, Intel Xeon).", "melt, quench and vibrations of the glass with PET-MAD, 6 runs (100 atoms): 963 to 1,903 s each on 4 vCPUs (AMD EPYC, Intel Xeon).", "r²SCAN relaxation of the glass in our DFT code, 6 runs (100 atoms): 380 to 931 s each on 16 vCPUs (AMD EPYC, Intel Xeon).", "levels of the glass in our DFT code, once with HSE06 and twice with dielectric-dependent PBE0, 6 runs (100 atoms): 345 to 885 s each on 16 vCPUs (AMD EPYC, Intel Xeon).", "melt and quench of the film with PET-MAD, 16 runs (122 atoms): 843 to 2,478 s each on 4 vCPUs (AMD EPYC, Intel Xeon).", "relaxation of the sheet on the film with PET-MAD and D3, 16 runs (158 atoms): 174 to 564 s each on 4 vCPUs (AMD EPYC, Intel Xeon).", "r²SCAN+rVV10 relaxation of the stack in our DFT code, 16 runs (158 atoms): 90 to 187 s each on 16 vCPUs (AMD EPYC, Intel Xeon)."]}